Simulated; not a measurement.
{"formula": "K3AsS4", "space_group": "Pnma", "property": "spin–orbit splittings at the band edges", "method": {"name": "r²SCAN with spin–orbit coupling", "program": "dft", "known_error": "In our tests on 11 semiconductors with no atom heavier than tellurium, r²SCAN's split-off energies were typically 5% under the measured ones (in Carrier and Wei, arXiv:cond-mat/0403409), while its gaps are usually too narrow, and its spin splittings have had only one test against measurement (Sakano et al., arXiv:1205.3005)."}, "notes": ["The bands, and so the gap, were made self-consistent with spin–orbit coupling, with no atom moved.", "The crystal has an inversion, which with time reversal keeps every level twofold, so no band's spins are split.", "The remaining notes are on the crystal's structure and ground state.", "The gap in r²SCAN+rVV10 is typically 20 to 30% too narrow, by our tests."], "values": {"r²SCAN_gap_without_the_coupling_eV": 2.55, "r²SCAN_gap_with_the_coupling_eV": 2.55, "valence_top_at": "Γ", "conduction_bottom_at": "Γ", "valence_spin_splitting_meV": 0, "valence_spin_splitting_coefficient_α_eV_Å": 0, "conduction_spin_splitting_meV": 0, "conduction_spin_splitting_coefficient_α_eV_Å": 0}, "structure": {"cell": {"a": 9.045, "b": 10.523, "c": 9.244}, "sites": [["K", "4c", 0.1406, 0.25, 0.0842], ["K", "8d", 0.0554, 0.5435, 0.299], ["As", "4c", 0.2198, 0.25, 0.5209], ["S", "4c", 0.0043, 0.25, 0.4142], ["S", "4c", 0.1896, 0.25, 0.7536], ["S", "8d", 0.161, 0.5793, 0.9617]], "relaxed_in": "r²SCAN+rVV10", "starting_structure": "a calculated one from the Materials Project"}, "ground_state": {"method": "r²SCAN+rVV10", "program": "dft", "energy_above_hull_meV_per_atom": 0, "magnetic_order": "none"}, "notes_on_the_results": {"notes": ["Without the coupling, neither edge is a threefold level that lies clear of the other bands, so no split-off energy is given.", "The remaining notes are on the crystal's structure and ground state.", "The crystal's relaxation began in space group Pna2_1 with 32 atoms in the primitive cell, and ended within 0.03 Å of the higher symmetry of space group Pnma.", "An estimate puts this formula's other structure higher. It rests on a stored DFT result in the DFT code's r²SCAN, shifted by a fit to the scale of the DFT code's r²SCAN+rVV10. Only the shift depends on a structure that a learned potential relaxed."]}, "run_times": {"this_property": ["r²SCAN single point (32 atoms, 3×3×3 k-mesh): 26 s on 4 vCPUs (AMD EPYC).", "r²SCAN single point (32 atoms, 54 k-points): 17 s on 16 vCPUs (AMD EPYC).", "r²SCAN single point with band energies, 2 runs (32 atoms, 3×3×3 k-mesh): 11 s (bands at 4 k-points) and 30 s (bands at 47 k-points) on 16 vCPUs (AMD EPYC).", "r²SCAN+SOC single point with band energies (32 atoms, 3×3×3 k-mesh, with a search for the band edges over many further k-points): 46 s on 16 vCPUs (AMD EPYC).", "Together these used 29 vCPU-minutes."]}}